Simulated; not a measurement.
{"formula": "BaZnIn2Sn", "space_group": "Imm2", "property": "electric field gradients and quadrupole couplings", "method": {"name": "r²SCAN", "program": "dft", "known_error": "In our tests on 74 crystals, 83 quadrupole couplings of various elements lay typically 10% from the measured ones, and within 25% four times in five, though small ones can be far off."}, "notes": ["The gradients are for atoms at rest. Vzz is the tensor's principal value of largest size. A coupling is the size of eQVzz/h, for the isotope's tabulated quadrupole moment Q (Stone, IAEA, INDC(NDS)-0833, 2021). A site's number counts its element's sites in the structure's order.", "Spin–orbit coupling is left out, which can move the gradients at and beside In and Sn. In our tests it moved some heavy elements' by next to nothing, and Bi's in Bi₂Se₃ by over half."], "caution": "Some of these results are doubtful; see the notes after them.", "structure": {"cell": {"a": 4.845, "b": 4.898, "c": 11.699}, "sites": [["Ba", "2a", 0, 0, 0], ["Zn", "2a", 0, 0, 0.3795], ["In", "2a", 0, 0, 0.6072], ["In", "2b", 0, 0.5, 0.2594], ["Sn", "2b", 0, 0.5, 0.757]], "relaxed_in": "r²SCAN", "starting_structure": "a calculated one from the Alexandria database"}, "values": {"sites": {"Ba": {"Vzz_1e21_V_per_m2": 2.45, "asymmetry": 0.09, "isotope": "137Ba", "quadrupole_coupling_size_MHz": 14.0, "highest_NQR_line_MHz": 7.01}, "Zn": {"Vzz_1e21_V_per_m2": -1.49, "asymmetry": 0.42, "isotope": "67Zn", "quadrupole_coupling_size_MHz": 4.4, "highest_NQR_line_MHz": 1.28}, "In1": {"Vzz_1e21_V_per_m2": -6.69, "asymmetry": 0.93, "Vzz_axis": "along c (towards a neighbouring Zn)", "isotope": "115In", "quadrupole_coupling_size_MHz": 125, "highest_NQR_line_MHz": 19.3}, "In2": {"Vzz_1e21_V_per_m2": -12.9, "asymmetry": 0.2, "Vzz_axis": "along c", "isotope": "115In", "quadrupole_coupling_size_MHz": 241, "highest_NQR_line_MHz": 40.1}, "Sn": {"Vzz_1e21_V_per_m2": -14.5, "asymmetry": 0.41}}}, "ground_state": {"method": "r²SCAN", "program": "dft", "energy_above_hull_meV_per_atom": 21, "magnetic_order": "none"}, "notes_on_the_results": {"notes": ["By Löwdin's projections, In1's p orbital along the axis of Vzz holds 0.87 electrons, and the two across it 0.70 each on average; In2's p orbital along the axis of Vzz holds 0.87 electrons, and the two across it 0.66 each on average. These counts move charge from anions to cations, so they compare only between sites with like neighbours, and to about 0.03 electron. In our tests such counts followed large changes of a gradient, but not always those of about 10%.", "At Ba, Zn and Sn, a coarser mesh of k-points may change the gradient by up to a quarter, or by 0.04 × 10²¹ V/m² where it is small.", "Where the asymmetry is near 1, Vzz's sign and axis say little.", "The remaining notes are on the crystal's structure and ground state.", "Another structure of this formula, one built by analogy with a form of BaAgIn₂Sn, in space group I4mm, lies 14 meV per atom below the crystal."]}, "run_times": {"this_property": ["r²SCAN single point with electric field gradients (5 atoms, 3,087 k-points): 17 s on 16 vCPUs (AMD EPYC).", "r²SCAN single point with electric field gradients (5 atoms, 1,600 k-points): 47 s on 4 vCPUs (Intel Xeon).", "r²SCAN single point (5 atoms, 600 k-points): 30 s on 4 vCPUs (Intel Xeon).", "Together these used 9.7 vCPU-minutes."]}}